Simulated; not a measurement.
{"series": "AlN with 16 X on cation sites, in a cell of 48 formula units, as a film at -2% strain", "what_changes": "the element X", "about": "These values are gathered from the members' own records, and the series may have further members that aren't given here. A pair of members is compared in the methods that have both. The methods disagree on it if two put it in opposite orders, each by more than any stated margin, and it's otherwise too close to tell if one is within that margin. Signs are counted likewise. A percentage is null where the mean size is within the margin. Agreement between methods doesn't show that they're right.", "quantities": [{"quantity": "the wurtzite phase's gap, in eV", "methods_and_checks": ["DFT, from structures that the learned potential PET-MAD proposed. Each semilocal functional has its own relaxations, and any other method is a single point on those of r²SCAN+rVV10. A film is a bulk cell, strained from its own composition's stress-free wurtzite phase. The gap counts a defect's level. The nearest checks against measurements follow. The HSE06 gap, against AlScN, AlBN, AlYN and ZnMgO films: 12% off on 13 values (mark 10%); the changes are 39% off; 7 of 8 go the right way. This missed our marks."], "members": [{"member": "Sc", "r²SCAN+rVV10": 3.93, "r²SCAN": 3.96, "PBEsol": 3.48, "LDA": 3.45, "HSE06": 4.85}, {"member": "Y", "r²SCAN+rVV10": 3.24, "r²SCAN": 3.27, "PBEsol": 2.74, "LDA": 2.82, "HSE06": 3.98}, {"member": "Gd", "r²SCAN+rVV10": 3.04, "r²SCAN": 3.07, "PBEsol": 2.56, "LDA": 2.63, "HSE06": 3.76}, {"member": "La", "r²SCAN+rVV10": 2.24, "r²SCAN": 2.26, "PBEsol": 1.8, "LDA": 1.84, "HSE06": 3.0}, {"member": "Lu", "r²SCAN+rVV10": 3.65, "r²SCAN": 3.68, "PBEsol": 3.11, "LDA": 3.25, "HSE06": 4.41}, {"member": "In", "r²SCAN+rVV10": 2.46, "r²SCAN": 2.47, "PBEsol": 1.98, "LDA": 2.14, "HSE06": 3.25}], "agreement": {"margin": 0.03, "all methods": {"on_each_member's_sign": {"agree": 6, "disagree": 0}, "on_each_pair's_order": {"agree": 15, "disagree": 0}}, "r²SCAN against r²SCAN+rVV10": {"on_each_member's_sign": {"agree": 6, "disagree": 0}, "on_each_pair's_order": {"agree": 15, "disagree": 0}, "mean_difference": 0.025, "mean_absolute_difference_as_percent_of_the_mean_size": 0.8, "mean_absolute_difference_in_changes_between_members_as_percent_of_their_mean_size": 1.1}, "PBEsol against r²SCAN+rVV10": {"on_each_member's_sign": {"agree": 6, "disagree": 0}, "on_each_pair's_order": {"agree": 15, "disagree": 0}, "mean_difference": -0.482, "mean_absolute_difference_as_percent_of_the_mean_size": 15.6, "mean_absolute_difference_in_changes_between_members_as_percent_of_their_mean_size": 5.3}, "LDA against r²SCAN+rVV10": {"on_each_member's_sign": {"agree": 6, "disagree": 0}, "on_each_pair's_order": {"agree": 15, "disagree": 0}, "mean_difference": -0.405, "mean_absolute_difference_as_percent_of_the_mean_size": 13.1, "mean_absolute_difference_in_changes_between_members_as_percent_of_their_mean_size": 7.1}, "HSE06 against r²SCAN+rVV10": {"on_each_member's_sign": {"agree": 6, "disagree": 0}, "on_each_pair's_order": {"agree": 15, "disagree": 0}, "mean_difference": 0.782, "mean_absolute_difference_as_percent_of_the_mean_size": 25.3, "mean_absolute_difference_in_changes_between_members_as_percent_of_their_mean_size": 9.4}}}, {"quantity": "the barrier to uniform reversal by the layered hexagonal structure, in meV per formula unit", "methods_and_checks": ["DFT, from structures that the learned potential PET-MAD proposed. Each semilocal functional has its own relaxations, and any other method is a single point on those of r²SCAN+rVV10. A film is a bulk cell, strained from its own composition's stress-free wurtzite phase. A barrier is its top over the starting state, so it leaves out the larger climb from any lower structure on the way. Barriers have no measured values. The nearest checks against measurements follow, for r²SCAN+rVV10. The steepest slope of a uniform reversal's energy against its polarisation, in stress-free cells, against alloy films' coercive fields: 4.0 times as large on 9 values (mark 50%). This missed our marks. In clamped AlScN it's 6 times. Films switch by nuclei and moving walls. That slope's relative changes, against those of coercive fields: the changes are 39% off; 12 of 14 go the right way. This met our marks."], "members": [{"member": "Sc", "r²SCAN+rVV10": 378.6, "r²SCAN": 389.2, "PBEsol": 330.1, "LDA": 325.5, "HSE06": 374.9}, {"member": "Y", "r²SCAN+rVV10": 441.5, "r²SCAN": 435.6, "PBEsol": 409.1, "LDA": 423.9, "HSE06": 430.0}, {"member": "Gd", "r²SCAN+rVV10": 473.5, "r²SCAN": 460.6, "PBEsol": 444.9, "LDA": 465.0, "HSE06": 461.0}, {"member": "La", "note": "Its own record lists a doubt. A force of 0.15 eV/Å is left in the top of the route by the layered hexagonal structure. In r²SCAN, the reversed state of the route by the layered hexagonal structure had 1 of its 24 columns turn back. In PBEsol, the reversed state of the route by the layered hexagonal structure had 1 of its 24 columns turn back.", "r²SCAN+rVV10": 322.0, "LDA": 335.9, "HSE06": 299.9}, {"member": "Lu", "r²SCAN+rVV10": 457.9, "r²SCAN": 458.6, "PBEsol": 420.7, "LDA": 431.8, "HSE06": 466.8}, {"member": "In", "r²SCAN+rVV10": 654.6, "r²SCAN": 640.7, "PBEsol": 624.1, "LDA": 651.1, "HSE06": 643.4}], "agreement": {"margin": 2.0, "all methods": {"on_each_member's_sign": {"agree": 6, "disagree": 0}, "on_each_pair's_order": {"agree": 13, "disagree": 2}}, "LDA against r²SCAN+rVV10": {"on_each_member's_sign": {"agree": 6, "disagree": 0}, "on_each_pair's_order": {"agree": 14, "disagree": 1}, "mean_difference": -15.8, "mean_absolute_difference_as_percent_of_the_mean_size": 4.5, "mean_absolute_difference_in_changes_between_members_as_percent_of_their_mean_size": 21.0}, "HSE06 against r²SCAN+rVV10": {"on_each_member's_sign": {"agree": 6, "disagree": 0}, "on_each_pair's_order": {"agree": 14, "disagree": 1}, "mean_difference": -8.68, "mean_absolute_difference_as_percent_of_the_mean_size": 2.6, "mean_absolute_difference_in_changes_between_members_as_percent_of_their_mean_size": 9.3}, "r²SCAN against r²SCAN+rVV10": {"on_each_member's_sign": {"agree": 5, "disagree": 0}, "on_each_pair's_order": {"agree": 9, "disagree": 0, "too_close_to_tell": 1}, "mean_difference": -4.28, "mean_absolute_difference_as_percent_of_the_mean_size": 1.8, "mean_absolute_difference_in_changes_between_members_as_percent_of_their_mean_size": 10.7}, "PBEsol against r²SCAN+rVV10": {"on_each_member's_sign": {"agree": 5, "disagree": 0}, "on_each_pair's_order": {"agree": 10, "disagree": 0}, "mean_difference": -35.4, "mean_absolute_difference_as_percent_of_the_mean_size": 7.4, "mean_absolute_difference_in_changes_between_members_as_percent_of_their_mean_size": 8.0}}}, {"quantity": "the barrier on the lowest free path found, in meV per formula unit", "methods_and_checks": ["DFT, from structures that the learned potential PET-MAD proposed. Each semilocal functional has its own relaxations, and any other method is a single point on those of r²SCAN+rVV10. A film is a bulk cell, strained from its own composition's stress-free wurtzite phase. A barrier is its top over the starting state, so it leaves out the larger climb from any lower structure on the way. On a free path the rows of atoms needn't reverse in step, so its barrier depends on the cell's size. The main method is r²SCAN+rVV10. The other methods have only the saddle that is highest in the main one. Barriers have no measured values. The nearest checks against measurements follow, for r²SCAN+rVV10. The steepest slope of a uniform reversal's energy against its polarisation, in stress-free cells, against alloy films' coercive fields: 4.0 times as large on 9 values (mark 50%). This missed our marks. In clamped AlScN it's 6 times. Films switch by nuclei and moving walls. That slope's relative changes, against those of coercive fields: the changes are 39% off; 12 of 14 go the right way. This met our marks."], "members": [{"member": "Sc", "r²SCAN+rVV10": 70.1, "r²SCAN": 65.4, "PBEsol": 67.8, "LDA": 71.6, "HSE06": 63.3}, {"member": "Y", "r²SCAN+rVV10": 26.2, "r²SCAN": 21.6, "PBEsol": 28.6, "LDA": 31.1, "HSE06": 20.5}, {"member": "Gd", "note": "Its own record lists a doubt. On the free path HSE06 has only a point at the r²SCAN+rVV10 top, and is much lower there. Its own top may lie elsewhere on that path and be higher.", "r²SCAN+rVV10": 21.7, "r²SCAN": 16.6, "PBEsol": 24.6, "LDA": 27.5, "HSE06": 13.6}, {"member": "La", "note": "No value, for a reason that its own record gives."}, {"member": "Lu", "r²SCAN+rVV10": 51.8, "r²SCAN": 45.7, "PBEsol": 51.9, "LDA": 56.5, "HSE06": 39.1}, {"member": "In", "r²SCAN+rVV10": 99.9, "r²SCAN": 92.8, "PBEsol": 98.7, "LDA": 104.8, "HSE06": 91.9}], "agreement": {"margin": 2.0, "all methods": {"on_each_member's_sign": {"agree": 5, "disagree": 0}, "on_each_pair's_order": {"agree": 10, "disagree": 0}}, "r²SCAN against r²SCAN+rVV10": {"on_each_member's_sign": {"agree": 5, "disagree": 0}, "on_each_pair's_order": {"agree": 10, "disagree": 0}, "mean_difference": -5.52, "mean_absolute_difference_as_percent_of_the_mean_size": 10.2, "mean_absolute_difference_in_changes_between_members_as_percent_of_their_mean_size": 3.2}, "PBEsol against r²SCAN+rVV10": {"on_each_member's_sign": {"agree": 5, "disagree": 0}, "on_each_pair's_order": {"agree": 10, "disagree": 0}, "mean_difference": 0.38, "mean_absolute_difference_as_percent_of_the_mean_size": 3.3, "mean_absolute_difference_in_changes_between_members_as_percent_of_their_mean_size": 7.0}, "LDA against r²SCAN+rVV10": {"on_each_member's_sign": {"agree": 5, "disagree": 0}, "on_each_pair's_order": {"agree": 10, "disagree": 0}, "mean_difference": 4.36, "mean_absolute_difference_as_percent_of_the_mean_size": 8.1, "mean_absolute_difference_in_changes_between_members_as_percent_of_their_mean_size": 4.4}, "HSE06 against r²SCAN+rVV10": {"on_each_member's_sign": {"agree": 5, "disagree": 0}, "on_each_pair's_order": {"agree": 10, "disagree": 0}, "mean_difference": -8.26, "mean_absolute_difference_as_percent_of_the_mean_size": 15.3, "mean_absolute_difference_in_changes_between_members_as_percent_of_their_mean_size": 7.6}}}, {"quantity": "the polarisation that reverses by the layered hexagonal structure, in μC/cm²", "methods_and_checks": ["DFT, from structures that the learned potential PET-MAD proposed. Each semilocal functional has its own relaxations, and any other method is a single point on those of r²SCAN+rVV10. A film is a bulk cell, strained from its own composition's stress-free wurtzite phase. The nearest checks against measurements follow, for r²SCAN+rVV10. The polarisation, against the remanent one of AlScN, AlBN, AlYN, AlGdN, GaScN and ZnMgO films: 7% off on 15 values (mark 10%); the changes are 37% off; 6 of 6 go the right way. This met our marks."], "members": [{"member": "Sc", "r²SCAN+rVV10": 123.3, "r²SCAN": 123.6, "PBEsol": 122.1, "LDA": 123.2}, {"member": "Y", "r²SCAN+rVV10": 117.5, "r²SCAN": 117.3, "PBEsol": 116.5, "LDA": 118.3}, {"member": "Gd", "r²SCAN+rVV10": 119.1, "r²SCAN": 118.6, "PBEsol": 118.2, "LDA": 120.3}, {"member": "La", "note": "Its own record lists a doubt. In r²SCAN, the reversed state of the route by the layered hexagonal structure had 1 of its 24 columns turn back. In PBEsol, the reversed state of the route by the layered hexagonal structure had 1 of its 24 columns turn back.", "r²SCAN+rVV10": 122.0, "LDA": 123.5}, {"member": "Lu", "r²SCAN+rVV10": 120.8, "r²SCAN": 120.6, "PBEsol": 120.0, "LDA": 121.8}, {"member": "In", "r²SCAN+rVV10": 135.1, "r²SCAN": 134.4, "PBEsol": 134.9, "LDA": 137.4}], "agreement": {"margin": 0.3, "all methods": {"on_each_member's_sign": {"agree": 6, "disagree": 0}, "on_each_pair's_order": {"agree": 14, "disagree": 0, "too_close_to_tell": 1}}, "LDA against r²SCAN+rVV10": {"on_each_member's_sign": {"agree": 6, "disagree": 0}, "on_each_pair's_order": {"agree": 14, "disagree": 0, "too_close_to_tell": 1}, "mean_difference": 1.12, "mean_absolute_difference_as_percent_of_the_mean_size": 0.9, "mean_absolute_difference_in_changes_between_members_as_percent_of_their_mean_size": 14.0}, "r²SCAN against r²SCAN+rVV10": {"on_each_member's_sign": {"agree": 5, "disagree": 0}, "on_each_pair's_order": {"agree": 10, "disagree": 0}, "mean_difference": -0.26, "mean_absolute_difference_as_percent_of_the_mean_size": 0.3, "mean_absolute_difference_in_changes_between_members_as_percent_of_their_mean_size": 5.8}, "PBEsol against r²SCAN+rVV10": {"on_each_member's_sign": {"agree": 5, "disagree": 0}, "on_each_pair's_order": {"agree": 10, "disagree": 0}, "mean_difference": -0.82, "mean_absolute_difference_as_percent_of_the_mean_size": 0.7, "mean_absolute_difference_in_changes_between_members_as_percent_of_their_mean_size": 5.6}}}]}